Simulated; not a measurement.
{"formula": "Rb3NdHo2Te6", "space_group": "C2/m", "property": "effective masses", "method": {"name": "r²SCAN+rVV10 without spin–orbit coupling or phonons, as the bare bands' conductivity masses, averaged over each edge's carriers at 300 K", "program": "Our DFT code and BoltzTraP2 26.3.1", "known_error": "We have no test with 4f electrons in the core, and in our tests against HSE06 with spin–orbit coupling, r²SCAN's mean masses were 8% off for the electrons of 12 semiconductors and 13% off for the holes of nine, which were mostly too light."}, "notes": ["A carrier's mass is the harmonic mean over directions.", "The distance to the next band is the least at one k-point, among the states within 0.1 eV of the edge.", "Spin–orbit coupling on its heavy atoms can change the masses markedly.", "Real 4f levels, which are left out, can lie within the gap, and then take the place of a band edge.", "Coordinates of k are in the reciprocal axes of the conventional cell.", "The remaining notes are on the crystal's structure and ground state.", "Nd and Ho are calculated as trivalent, with their 4f electrons held in the core, so those moments and levels are left out. Their PAW files are pslibrary's, regenerated with an added f projector that was set by agreement with VASP.", "The ground state leaves out spin–orbit coupling, which may narrow its gap.", "The gap in r²SCAN+rVV10 is typically 20 to 30% too narrow, by our tests."], "structure": {"cell": {"a": 7.811, "b": 13.529, "c": 8.831, "beta": 107.16}, "sites": [["Rb", "2a", 0, 0, 0], ["Rb", "4g", 0, 0.3363, 0], ["Nd", "2d", 0, 0.5, 0.5], ["Ho", "4h", 0, 0.1671, 0.5], ["Te", "4i", 0.2252, 0, 0.7022], ["Te", "8j", 0.239, 0.329, 0.7035]], "relaxed_in": "r²SCAN+rVV10", "starting_structure": "a calculated one from the Alexandria database"}, "values": {"electron_mass_mₑ": 0.49, "electron_masses_by_direction_mₑ": {"along b": 0.42, "along a": 0.42, "normal to the ab plane": 0.72}, "electron_density_of_states_mass_mₑ": 1.3, "effective_density_of_conduction_states_at_300_K_per_cm3": 3.9e+19, "conduction_bottom_at": "zone-boundary point k = (0, 1, 0)", "distance_to_the_next_conduction_band_eV": 0.21, "hole_mass_mₑ": 0.53, "hole_masses_by_direction_mₑ": {"along a": 0.38, "along b": 0.38, "normal to the ab plane": 2.5}, "hole_density_of_states_mass_mₑ": 1.0, "effective_density_of_valence_states_at_300_K_per_cm3": 2.6e+19, "valence_top_at": "Γ", "distance_to_the_next_valence_band_eV": 0.0}, "ground_state": {"method": "r²SCAN+rVV10", "program": "our DFT code", "energy_above_hull_meV_per_atom": 3, "magnetic_order_without_4f_moments": "none"}, "notes_on_the_results": {"notes": ["Two bands meet at the valence top, to within 5 meV."]}, "run_times": {"this_property": ["Our DFT code, r²SCAN+rVV10 single point with band energies, 6 runs (12 atoms, 3×3×3 k-mesh): from 12 s (bands at 39 k-points) to 42 s (bands at 320 k-points) on 16 vCPUs (Intel Xeon), summing to 3.0 min.", "BoltzTraP2, band interpolation and Boltzmann transport (12 atoms, 6 bands, 799 irreducible k-points): 19 s on 4 vCPUs (AMD EPYC).", "Together these used 49 vCPU-minutes."]}}